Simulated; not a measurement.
{"film": "amorphous In–Ga–Zn oxide (In:Ga:Zn = 4:1:1)", "defect": "an oxygen vacancy", "method": "Plane-wave PAW DFT in VASP 6.6.1, with the potentials In_d, Ga_d_GW, Zn, O and H, at 450 eV, in a periodic amorphous cell of about 72 metal atoms, made self-consistent at the one k-point (¼, ¼, ¼). Each run begins with a rough one in PBEsol, which in a charged cell gives a BRMIX warning, as it starts from neutral atoms. Every run is a single point at a structure that r²SCAN relaxed in our DFT code, in a cell that a learned potential had quenched. A defect's structure is a minimum from a search about one site. It needn't be the lowest there, nor its charge the stable one. The cell has one defect for about 100 O, and a uniform background cancels any charge. Its O are matched to the perfect film's by the least movement, which also names any vacant site, and a distance from the defect is from the nearest of that site and its H. The O K edge is the absorption of X-rays by one O's 1s electron, in the dipole approximation, as the mean of three polarisations. The cell is made self-consistent, without spin, with a whole 1s electron or half of one taken from that O and from the cell, in the meta-GGA r²SCAN or LAK. With that density held, the empty levels are found at four special k-points. A line's energy is its level, plus the cost in total energy of the whole hole in the same functional, plus one constant for each method, which puts crystalline ZnO's highest peak at 537.6 eV, the median of seven published spectra, which span 1.1 eV. Lines are Gaussians, 1 eV wide at half height, and there are no vibrations or excitations of a second electron. Everything is for 528 to 548 eV. The edge is where the cross-section first reaches 0.25 Mb, the mean energy is weighted by it, and a peak is a maximum that stands out by 3% of the highest. An initial-state shift is the depth of r²SCAN's 1s level with no hole, less the mean in the perfect cell. For that, the levels of the half of the atoms that lie furthest from the defect are aligned with the perfect cell's. The O is the hydroxyl's, or at a vacancy the one within 4 Å whose level the vacancy changes most, up or down. It's compared with the O at the same site of the perfect film. A film's spectrum would be the mean over all its O. The initial-state shifts aren't corrected for the charged defect's periodic images or background. In, Ga and Zn count as bonded to O within 2.65, 2.35 and 2.5 Å, and to H within 2.45, 2.2 and 2.25, and H to O within 1.3.", "film's_making": "The film is modelled by 7 cubic, periodic and stoichiometric cells of 174 atoms, with no surface and no hydrogen of their own. A learned potential cooled each from a melt, at 10 K/ps from 1,900 to 700 K, at no pressure. 1 more of this film's cells was dropped for beginning to crystallise. r²SCAN relaxed the cells to zero pressure, though a cube keeps a shear stress of about 1 GPa, and aged them: it put a vacancy (neutral, and +2) or a proton at each O, or a hydride beside each metal atom, relaxed, undid that and relaxed again, and kept any form that was over 0.04 eV lower with no O–O or metal–metal bond. A wider search can still find lower ones. A sputtered or ALD film isn't made so, and its structure may differ.", "known_errors": "At three sites in r²SCAN with a whole hole, a 3×3×3 mesh in place of the four k-points changed the cross-section by 1% on average, and moved the edge and peaks by at most 0.1 eV, though a faint peak can come or go. No larger cell was tried, and no second code has repeated a spectrum.", "lab_check": "Six measured peaks of crystalline β-Ga₂O₃, In₂O₃ and Mg(OH)₂ were compared with our nearest ones. On the scale that we had fixed beforehand, from the highest peaks of ZnO and MgO, r²SCAN's with a whole hole were 1.0 eV off on average, or 30% of the peaks' spacing, which misses our bar of 15%. That matched different peaks of MgO, so after seeing the spectra we set the scale here on ZnO alone. On it the miss is 0.5 eV (15%) with a whole hole in either functional, which is no fresh test. Half a hole does as well on the oxides, but gives no separate first peak in the hydroxide. The heights weren't checked, and we found no measured spectrum of a film like these or of a defect.", "series": "O K edges: oxygen vacancies in amorphous In–Ga–Zn oxide (In:Ga:Zn = 4:1:1)", "cell": {"name": "cell 3, site 166", "atoms_with_no_defect": "In48 Ga12 Zn12 O102", "side_Å": 13.18, "film's_density_g/cm³": 6.37}, "charge": "+2", "metals_about_the_vacant_site_in_the_perfect_film": "In2GaZn", "atoms_within_4_Å_of_the_defect_or_described_below,_by_their_numbers_in_this_cell,_xyz_in_Å": "the vacant site: 0.00 0.00 0.00; O 118: 1.21 1.85 -0.54; Ga 54: -0.44 1.81 -1.36; In 20: -0.47 -1.57 -1.65; In 6: 2.19 0.85 0.96; O 81: -2.23 -1.07 -0.63; O 86: 0.23 -2.59 0.01; O 91: -0.63 0.44 -2.62; Zn 69: -2.16 -0.88 1.44; O 170: -1.99 1.96 -0.39; O 108: -0.92 -0.03 2.79; O 78: 1.84 -0.84 2.18; O 139: 2.98 -0.71 -0.27; O 92: 1.43 -1.40 -2.49; In 13: 2.42 -2.50 0.94; O 112: 1.59 1.90 2.70; In 42: -3.59 0.61 -0.99; In 27: -0.51 2.25 2.99; O 121: -1.53 -2.63 2.28; In 8: 0.37 -1.99 3.21; Ga 59: -1.00 -3.71 0.80; O 130: -3.76 0.23 1.23", "about_this_form": ["The film doesn't go back once this defect is undone, so its changes include a lasting rearrangement."], "O": "atom 121", "is": "the most changed O within 4 Å", "neighbours_(and_how_many_O_each_metal_has)": "Ga at 1.91 Å (4 O), Zn at 2.04 Å (4 O), In at 2.14 Å (5 O), In at 2.21 Å (6 O)", "from_the_defect_Å": 3.8, "in_the_perfect_film": "Ga at 1.86 Å (4 O), In at 2.05 Å (5 O), In at 2.10 Å (5 O)", "moved_from_there_Å": 0.27, "initial-state_shift_in_r²SCAN_eV": 0.7, "of_which_the_change_from_the_perfect_film_eV": 0.68, "absorption_in_the_perfect_film": {"cross-section_in_Mb_at_every_0.5_eV_from_528_eV": {"r²SCAN, whole hole": "0.00 0.00 0.00 0.00 0.00 0.02 0.06 0.15 0.28 0.54 0.85 0.98 1.01 1.01 0.90 0.67 0.53 0.51 0.55 0.62 0.68 0.63 0.55 0.50 0.50 0.53 0.52 0.52 0.48 0.48 0.54 0.52 0.43 0.39 0.38 0.38 0.41 0.44 0.44 0.43 0.42", "r²SCAN, half a hole": "0.00 0.00 0.00 0.00 0.02 0.05 0.11 0.17 0.29 0.49 0.75 0.94 0.96 0.99 1.03 0.88 0.71 0.67 0.67 0.75 0.81 0.76 0.66 0.59 0.60 0.61 0.61 0.58 0.56 0.65 0.73 0.63 0.52 0.47 0.44 0.44 0.47 0.49 0.49 0.48 0.47", "LAK, whole hole": "0.00 0.00 0.00 0.00 0.00 0.02 0.07 0.16 0.30 0.58 0.88 0.97 0.98 0.99 0.86 0.64 0.50 0.49 0.52 0.60 0.66 0.59 0.52 0.48 0.47 0.50 0.49 0.49 0.47 0.48 0.53 0.51 0.42 0.38 0.38 0.38 0.42 0.45 0.45 0.43 0.41"}, "peaks_in_eV_(and_Mb)": {"r²SCAN, whole hole": "534.3 (1.02), 538.0 (0.68), 540.6 (0.53), 543.2 (0.55)", "r²SCAN, half a hole": "534.8 (1.04), 538.0 (0.81), 543.0 (0.73)", "LAK, whole hole": "534.3 (0.99), 538.0 (0.66), 540.6 (0.50), 543.1 (0.53), 546.7 (0.45)"}, "edge_eV": {"r²SCAN, whole hole": 531.91, "r²SCAN, half a hole": 531.86, "LAK, whole hole": 531.86}, "mean_energy_eV": {"r²SCAN, whole hole": 538.83, "r²SCAN, half a hole": 539.03, "LAK, whole hole": 538.82}}, "absorption_with_the_defect": {"cross-section_in_Mb_at_every_0.5_eV_from_528_eV": {"r²SCAN, whole hole": "0.00 0.00 0.00 0.00 0.00 0.00 0.02 0.06 0.16 0.33 0.63 1.02 1.20 1.14 1.04 0.97 0.78 0.55 0.50 0.55 0.58 0.60 0.64 0.63 0.64 0.64 0.60 0.53 0.46 0.41 0.41 0.41 0.41 0.44 0.47 0.45 0.42 0.38 0.34 0.33 0.36", "r²SCAN, half a hole": "0.00 0.00 0.00 0.00 0.00 0.02 0.05 0.11 0.20 0.34 0.62 0.98 1.11 1.02 1.04 1.15 1.00 0.79 0.72 0.70 0.67 0.70 0.73 0.76 0.78 0.79 0.74 0.68 0.60 0.54 0.51 0.48 0.49 0.53 0.56 0.55 0.50 0.42 0.39 0.40 0.44", "LAK, whole hole": "0.00 0.00 0.00 0.00 0.00 0.00 0.02 0.07 0.17 0.35 0.66 1.03 1.19 1.13 1.01 0.91 0.72 0.52 0.49 0.52 0.53 0.56 0.60 0.60 0.61 0.61 0.57 0.50 0.45 0.42 0.41 0.40 0.40 0.44 0.47 0.44 0.41 0.38 0.34 0.34 0.36"}, "peaks_in_eV_(and_Mb)": {"r²SCAN, whole hole": "534.0 (1.20), 540.3 (0.65), 545.0 (0.47)", "r²SCAN, half a hole": "533.9 (1.11), 535.5 (1.15), 540.3 (0.79), 545.1 (0.56)", "LAK, whole hole": "534.0 (1.19), 540.3 (0.61), 545.0 (0.47)"}, "edge_eV": {"r²SCAN, whole hole": 532.31, "r²SCAN, half a hole": 532.22, "LAK, whole hole": 532.25}, "mean_energy_eV": {"r²SCAN, whole hole": 538.77, "r²SCAN, half a hole": 539.0, "LAK, whole hole": 538.75}}, "change_from_the_perfect_film_eV": {"edge": {"r²SCAN, whole hole": 0.4, "r²SCAN, half a hole": 0.36, "LAK, whole hole": 0.39}, "mean energy": {"r²SCAN, whole hole": -0.05, "r²SCAN, half a hole": -0.03, "LAK, whole hole": -0.06}}, "run_times": ["r²SCAN ground state, with core levels and field gradients, in VASP, 2 runs (173 to 174 atoms): 561 to 594 s each on 16 vCPUs (AMD EPYC, Intel Xeon).", "r²SCAN single point with a core hole, and its absorption at that density, in VASP, 2 runs (173 to 174 atoms): 2,058 to 3,144 s each on 16 vCPUs (AMD EPYC, Intel Xeon).", "r²SCAN single point with half a core hole, and its absorption at that density, in VASP, 2 runs (173 to 174 atoms): 1,659 to 3,617 s each on 16 vCPUs (AMD EPYC).", "LAK single point with a core hole, and its absorption at that density, in VASP, 2 runs (173 to 174 atoms): 1,897 to 3,051 s each on 16 vCPUs (AMD EPYC).", "LAK ground state, with core levels and field gradients, in VASP, 2 runs (173 to 174 atoms): 637 to 641 s each on 16 vCPUs (Intel Xeon)."]}